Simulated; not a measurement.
{"formula": "MgPd2Ag2", "space_group": "C2/m", "property": "optical response and colour of a metal", "method": {"name": "r²SCAN", "program": "dft", "known_error": "In our tests on 21 metals, its reflectance near 633 nm missed the measured one by 4 percentage points in the median, but by 19 to 28 in copper, TiN and AuAl₂, and in an earlier test by 38 in VN."}, "notes": ["The spectrum is that of independent particles, without local fields or spin–orbit coupling. The free electrons' damping isn't calculated, but taken as 0.1 eV. The transitions between bands are smeared by 0.1 eV, and their lifetimes, which would smooth peaks and dips, are left out.", "A reflectance is a flat surface's at normal incidence, and the colour is that of its mirror reflection in daylight. They and ε are means over polarisations. The film is free-standing and has that mean ε, and the sunlight is AM1.5G. The sphere is far smaller than the wavelength, and a value for a range is a mean over photon energy.", "r²SCAN puts the filled d bands of Ag too high, so any transitions from them begin too low, in a true metal by some tenths of an eV.", "The lowest plasmon is taken as the first energy at which ε₁ rises through zero with an ε₂ under 2, or under 5 if that zero is sharp."], "structure": {"cell": {"a": 8.77, "b": 4.035, "c": 6.206, "beta": 132.56}, "sites": [["Mg", "2a", 0, 0, 0], ["Pd", "4i", 0.4021, 0, 0.1965], ["Ag", "4i", 0.1973, 0, 0.6012]], "relaxed_in": "r²SCAN", "starting_structure": "a calculated one from the Alexandria database"}, "values": {"unscreened_plasma_energy_of_free_electrons_eV": 6.81, "least_unscreened_plasma_energy_over_polarisations_eV": 6.52, "polarisation_of_plasmon_and_onset": "none, as they are those of the mean ε", "lowest_plasmon_eV": null, "interband_onset_eV": null, "reflectance_percent": {"450 nm": 51, "550 nm": 53, "633 nm": 58, "650 nm": 60}, "permittivity_at_633_nm": {"ε1": -6.2, "ε2": 10}, "interband_ε2": {"0.5 eV": 45, "0.75 eV": 17, "1 eV": 8.6, "1.25 eV": 7.5, "1.5 eV": 8.9, "2 eV": 9.7, "3 eV": 8.6, "5 eV": 4.0}, "plasmonic_quality_−ε1/ε2_at_633_nm": 0.6, "colour_CIELAB": {"L*": 78, "a*": 2, "b*": 3, "C*": 4}, "sunlight_absorbed_by_an_opaque_piece_percent": 31, "daylight_through_a_10_nm_film_percent": 38, "width_of_hyperbolic_range_eV": 0.0, "absorption_of_a_small_sphere_in_water_um2_per_um3": {"400 to 700 nm": 26, "700 to 1350 nm": 5.6}, "mean_interband_ε2_from_800_to_2500_nm": 14}, "ground_state": {"method": "r²SCAN", "program": "dft", "energy_above_hull_meV_per_atom": 55, "magnetic_order": "none"}, "notes_on_the_results": {"notes": ["The free electrons' plasma energy is 6.81 eV (7.0 at 5° from c, 6.9 nearly perpendicular to the bc plane and 6.5 along b). The mean ε₁ first rises through zero at 6.61 eV, but with an ε₂ of 2.6 that is too damped to count as a plasmon. With such a loss a zero counts only if its width is under a fifth of its energy, and this one's width is 5.78 eV. The mean ε has no plasmon up to 24 eV.", "Up to 8 eV, the mean ε₂ of the transitions between bands has a local peak of 10 at 2.3 eV. It is already over 1 at 0.3 eV, the lowest energy that is looked at, so no onset is given.", "At 633 nm, depending on the polarisation, the reflectance runs from 53 to 61%, a contrast of 8 points.", "The absorption of a small sphere of it in water has no strong, clear peak between 0.5 and 5 eV, but rises to 105 μm² per μm³ by 5 eV. The sphere's plasmon needs ε₁ near −3.5 and a small ε₂.", "From 6.49 eV to 6.83 eV, ε₁ is negative for one polarisation and positive for another. But to count as hyperbolic it has to be larger in size than ε₂ in both, and no such range is 0.05 eV wide. Within that stretch it comes nearest at 6.63 eV, where ε is −0.13 + 2.5i at 22° from c and 0.14 + 2.6i at 64° from a."]}, "run_times": {"this_property": ["r²SCAN single point with independent-particle optics (5 atoms, 768 k-points, 384-point k-mesh for the optics, 79 bands, k·p interpolation between the k-points): 1.7 min on 4 vCPUs (AMD EPYC)."]}}